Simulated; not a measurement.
{"formula": "Fr2KMo3F12", "space_group": "R-3m", "property": "magnetic ground state among collinear orders", "method": {"name": "r²SCAN+U (U = 2.7 eV on Mo)", "program": "dft", "known_error": "On oxides and halides with a U in our tests, it told rightly whether a magnet has a net moment or is an antiferromagnet in 158 of 184, missed measured ordered moments by 0.3 μB on average, and gave an order to 10 of 11 that really have none."}, "notes": ["The moments are spins alone, and a site's is that within a sphere whose radius is about 0.4 of its atom's shortest bond. That holds only a third to three quarters of a 4d or 5d ion's spin.", "A label such as F1 counts that element's sites, in the structure's order.", "The values with spin–orbit coupling rest on a further run, with no atom moved and the spins started along c. All the others leave it out.", "Nearly all the compounds of Fr from which the hull is built are copies of like elements' compounds, so a missing competing phase is likelier than usual.", "The gap in r²SCAN+U may be too narrow, but a U on Mo or W can also open a gap in a crystal that is really a metal."], "caution": "Some of these results are doubtful; see the notes after them.", "structure": {"cell": {"a": 7.851, "c": 19.387}, "sites": [["Fr", "6c", 0, 0, 0.3814], ["K", "3a", 0, 0, 0], ["Mo", "9d", 0.5, 0, 0.5], ["F", "18h", 0.1319, 0.8681, 0.1571], ["F", "18h", 0.157, 0.843, 0.7291]], "relaxed_in": "r²SCAN+U (U = 2.7 eV on Mo)", "starting_structure": "a guess, made by putting other elements into another crystal's structure, with its cell estimated from like compounds, by learned potentials and a fit to DFT's volumes"}, "values": {"magnetic_order": "ferrimagnetic", "kind_of_order_is_decided_in_this_method": false, "net_moment_μB_per_formula_unit": 3.0, "magnetisation_T": 0.1, "site_moments_μB": {"Mo": [1.69, -1.69], "F1": [0.05, 0.0], "F2": [0.05, -0.05]}, "with_spin_orbit": {"sizes_of_spin_moments_μB": {"Mo": 1.69}, "net_spin_moment_μB_per_formula_unit": 3.0}, "without_it_on_the_same_k_points": {"sizes_of_spin_moments_μB": {"Mo": 1.69}, "net_spin_moment_μB_per_formula_unit": 3.0}, "list_of_orders": [{"order": "spins opposed in 2/3 of the Mo–Mo pairs at 3.93 Å, 2/3 at 6.80 Å and 1/3 at 6.85 Å", "energy_meV_per_magnetic_atom": -2.2}, {"order": "the ground state's order (spins opposed in 2/3 of the Mo–Mo pairs at 3.93 Å, 2/3 at 6.80 Å and 2/3 at 6.85 Å)", "energy_meV_per_magnetic_atom": -2.1}, {"order": "spins opposed in 2/3 of the Mo–Mo pairs at 3.93 Å, 1/3 at 6.80 Å and 1/3 at 6.85 Å", "energy_meV_per_magnetic_atom": -2.1}, {"order": "spins opposed in 2/3 of the Mo–Mo pairs at 3.93 Å, 1/3 at 6.80 Å and 2/3 at 6.85 Å", "energy_meV_per_magnetic_atom": -2.1}, {"order": "parallel spins", "energy_meV_per_magnetic_atom": 0}]}, "ground_state": {"method": "r²SCAN+U", "program": "dft", "energy_above_hull_meV_per_atom": 6}, "notes_on_the_results": {"notes": ["By their coarse meshes of k-points, the list's energies can be several meV off.", "The magnetic order is undecided, since the lowest states are too close to rank with confidence. One of them has opposed spins and no net moment, and the values are for another. Spins are opposed in 2/3 of the Mo–Mo pairs at 3.93 Å. The pairs that F bridges at over 140° are Mo–F–Mo at 3.93 Å (141°), 2/3 opposed.", "This is the lowest state found from seven collinear starts. The list's distances and energies, per Mo, are from rougher runs with fewer k-points, on the structure relaxed from parallel spins. With the full k-points, and relaxed only where that promised a gain, this state lies 2.2 meV per Mo below parallel spins. Relaxing this order promised next to no gain, so its structure is the one to which the parallel start relaxed. The gap depends on the order: in r²SCAN+U and on the same k-points, another state, with opposed spins and no net moment, has a gap that is 0.35 eV wider. The list leaves out further states, from 0.0 up."]}}